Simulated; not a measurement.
{"formula": "CuGaTe0.208Se1.792", "space_group": "I-42d", "property": "random alloy", "of": {"alloy": "CuGa(Te1-xSex)2", "x": 0.896}, "method": {"name": "r²SCAN+rVV10 on a special quasirandom cell of 96 atoms, at 0 K and without the entropy of mixing; the gap is HSE06's without spin–orbit coupling, self-consistent on one k-point, plus what a dense mesh adds in the end members, and with degenerate band edges averaged", "program": "The DFT code, and icet 4.0 for the arrangement", "known_error": "In our tests on 14 alloys of tetrahedral semiconductors, the gap (with spin–orbit coupling, where that was calculated) was on average 0.2 eV narrower than the measured one (mostly at low temperature); outside the nitrides the bowing was on average 0.1 eV off, and usually too small; and six alloys' interaction parameters lay on average 0.03 eV from those fitted to phase diagrams, usually above."}, "notes": ["The distances are means over each shared site's 4 nearest atoms.", "The formation energy is relative to fcc Cu, α-Ga, trigonal Se and trigonal Te."], "structure": {"cell": {"a": 5.626, "c": 11.146}, "sites": [["Cu", "4a", 0, 0, 0], ["Ga", "4b", 0, 0, 0.5], [{"Te": 0.104, "Se": 0.896}, "8d", 0.2449, 0.25, 0.125]], "relaxed_in": "r²SCAN+rVV10", "starting_structure": "one between the relaxed CuGaTe2 and CuGaSe2, both begun in the structure of CuGaTe2, which is a calculated one from the Materials Project"}, "values": {"band_gap_eV": 1.34, "band_gap_with_spin_orbit_eV": 1.3, "gap_type": "direct", "valence_top_at": "Γ", "conduction_bottom_at": "Γ", "bowing_at_this_x_eV": 0.68, "end_members_gaps_in_this_structure_eV": {"CuGaTe2": 1.39, "CuGaSe2": 1.41}, "mixing_energy_meV_per_atom": 7.4, "interaction_parameter_eV_per_shared_site": 0.158, "formation_energy_eV_per_atom": -0.528, "density_g_per_cm3": 5.67, "volume_Å3_per_atom": 22.05, "volume_above_vegards_law_percent": 0.0, "mean_nearest_neighbour_distances_Å": {"Cu–Te": 2.53, "Cu–Se": 2.4, "Ga–Te": 2.58, "Ga–Se": 2.43}}, "ground_state": {"method": "r²SCAN+rVV10", "program": "dft", "energy_above_hull_meV_per_atom": 7}, "notes_on_the_results": {"notes": ["The gap with spin–orbit coupling is HSE06's, less the 0.04 eV that the coupling takes from r²SCAN+rVV10's gap in this cell.", "The structure is the supercell's average, in CuGaTe2's symmetry, and the atoms lie up to 0.20 Å from its sites. A learned potential took the relaxation's first steps, and DFT finished it."]}, "run_times": {"this_property": ["r²SCAN+rVV10 single point, 4 runs (8 atoms): from 6 s (75 k-points) to 12 s (75 k-points, spin-polarised) on 4 vCPUs (AMD EPYC), summing to 37 s.", "r²SCAN+rVV10 relaxation (8 atoms, 5×5×5 k-mesh, 5 steps): 11 s on 4 vCPUs (AMD EPYC).", "r²SCAN+rVV10 single point with band energies, 2 runs (8 atoms, 147 k-points): 7 s (bands at 3 k-points) and 17 s (bands at 70 k-points) on 4 vCPUs (AMD EPYC).", "r²SCAN+rVV10+SOC single point with band energies, 2 runs (8 atoms, 75 k-points): 14 s (bands at 8 k-points) and 35 s (with a search for the band edges over many further k-points) on 16 vCPUs (Intel Xeon).", "The learned potential PET-MAD, first guess at the structure, which DFT may not use (8 atoms): 8 s on 4 vCPUs (AMD EPYC).", "r²SCAN+rVV10 single point, 5 runs (8 atoms): from 12 s (75 k-points, spin-polarised) to 18 s (245 k-points) on 4 vCPUs, summing to 71 s.", "r²SCAN+rVV10 relaxation (8 atoms, 5×5×5 k-mesh, 5 steps): 17 s on 4 vCPUs (Intel Xeon).", "r²SCAN+rVV10 relaxation (96 atoms, 2×2×2 k-mesh, 4 steps): 84 s on 16 vCPUs (AMD EPYC).", "r²SCAN+rVV10 single point with band energies, 4 runs (8 atoms): from 6 s (147 k-points, bands at 3 k-points) to 23 s (147 k-points, bands at 90 k-points) on 4 vCPUs, summing to 45 s.", "r²SCAN+rVV10 single point with band energies (96 atoms, 1 k-point, bands at 1 k-point): 15 s on 16 vCPUs (AMD EPYC).", "The learned potential PET-MAD, relaxations of the shaken end members, with the choice of their supercell (96 atoms): 61 s on 4 vCPUs (AMD EPYC).", "HSE06 single point with band energies, 4 runs (8 atoms, bands at 3 k-points): from 15 s (5×5×5 k-mesh) to 22 s (12 k-points) on 16 vCPUs, summing to 76 s.", "icet and the learned potential PET-MAD, search for a special quasirandom structure, and its relaxation to start DFT from (96 atoms): 49 s on 4 vCPUs (AMD EPYC).", "r²SCAN+rVV10+SOC single point with band energies, 2 runs (8 atoms, 12 k-points, bands at 3 k-points): 19 to 23 s each on 4 vCPUs.", "r²SCAN+rVV10+SOC single point with band energies (96 atoms, 1 k-point, bands at 1 k-point): 2.5 min on 16 vCPUs (Intel Xeon).", "HSE06 single point with unfolded bands (96 atoms, 1 k-point, bands at 1 k-point): 20 min on 32 vCPUs (Intel Xeon).", "Together these used 13 vCPU-hours.", "Of these, the runs added for a random alloy's supercell (methods run: r²SCAN+rVV10, a learned potential, HSE06, r²SCAN+rVV10+SOC) used 12 vCPU-hours.", "A calculation may also rest on runs that weren't added for it.", "Its runs, timed or not, include those on its pure end members."]}}